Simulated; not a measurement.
{"formula": "Rb2AgYF6", "space_group": "P2_1/c", "property": "Bader charges", "method": {"name": "r²SCAN, with Bader's analysis of the density", "program": "our DFT code", "known_error": "In our tests on over 100 crystals, our DFT code's and VASP's mean charges of an element differed by 0.01 e in the median, and by about 0.3 e at most, in perchlorates, where our DFT code's match a calculation with all the electrons."}, "notes": ["A Bader charge is not an oxidation state: in a salt it's usually smaller, and in an alloy it also counts how the atoms share the space.", "Our own script averages the atoms' charges, and gives any maximum of the density on a bond between two like atoms of a non-metal or metalloid to those atoms.", "The remaining notes are on the crystal's structure and ground state.", "r²SCAN puts Cu's and Ag's filled d levels too high, so such a compound's gap is typically 1 to 2 eV too narrow, and can close."], "values": {"mean_charges_e": {"Rb": 0.91, "Ag": 0.79, "Y": 2.35, "F": -0.83}, "mean_basin_volumes_Å3": {"Rb": 26.1, "Ag": 19.8, "Y": 12.2, "F": 16.8}}, "structure": {"cell": {"a": 6.391, "b": 6.427, "c": 11.026, "beta": 125.18}, "sites": [["Rb", "4e", 0.2419, 0.0332, 0.7491], ["Ag", "2a", 0, 0, 0], ["Y", "2d", 0.5, 0, 0.5], ["F", "4e", 0.1968, 0.199, 0.4664], ["F", "4e", 0.2658, 0.7301, 0.462], ["F", "4e", 0.3338, 0.02, 0.2649]], "relaxed_in": "r²SCAN", "starting_structure": "a calculated one from the Open Quantum Materials Database"}, "ground_state": {"method": "r²SCAN", "program": "our DFT code", "energy_above_hull_meV_per_atom": 39, "magnetic_order": "none"}, "run_times": {"this_property": ["Our DFT code, r²SCAN single point with Bader charges (20 atoms, 96 k-points): 12 s on 16 vCPUs (Intel Xeon)."]}}